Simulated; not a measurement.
{"formula": "RuOBr2", "space_group": "Immm", "property": "a calculation that gave no result", "of": {"calculation": "a fit to the energies of spin orders", "settings": {"transition": "Néel"}}, "method": {"name": "a fit to the energies of spin orders, for the crystal as relaxed in r²SCAN+rVV10", "program": "The DFT code for the ground state"}, "notes": ["The remaining notes are on the crystal's structure and ground state.", "Without a U, the gap in r²SCAN+rVV10 of a compound with moments on an open d shell can be several times too narrow.", "r²SCAN+rVV10 can choose the wrong magnetic order, or give one to a crystal that really has none."], "caution": "The crystal's structure or ground state is in some doubt; see the notes after the results.", "structure": {"cell": {"a": 3.679, "b": 3.714, "c": 12.091}, "sites": [["Ru", "2a", 0, 0, 0], ["O", "2b", 0, 0.5, 0.5], ["Br", "4j", 0.5, 0, 0.3575]], "relaxed_in": "r²SCAN+rVV10", "starting_structure": "a calculated one from the Open Quantum Materials Database"}, "ground_state": {"method": "r²SCAN+rVV10", "program": "dft", "energy_above_hull_meV_per_atom": 0, "magnetic_order": "antiferromagnetic"}, "notes_on_the_results": {"notes": ["The calculation in r²SCAN+rVV10 gave no ordering temperature. The couplings were to be fitted to the energies of collinear orders. 18 runs were made, in cells of up to 16 atoms, of which 15 are left out, for moments that changed their sizes or directions. The k-meshes have 64 to 120 points. That leaves too few to fix the couplings, so there are no values. Spins that turn over or change size with their order don't follow a Heisenberg model.", "The remaining notes are on the crystal's structure and ground state.", "The ground state leaves out spin–orbit coupling, which is strong on Ru, and can change or remove the moments, and with them the order and any gap."]}, "run_times": {"this_calculation": ["r²SCAN+rVV10 single point, 14 runs (8 atoms, spin-polarised): from 13 s to 29 s (both of those: 120 k-points) on 4 vCPUs (Intel Xeon), summing to 4.9 min.", "r²SCAN+rVV10 single point, 19 runs (16 atoms, spin-polarised): from 6 s (60 k-points) to 25 s (64 k-points) on 16 vCPUs, summing to 4.9 min.", "Together these used 98 vCPU-minutes."]}}